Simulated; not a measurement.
{"property": "core-level binding energies and their shifts (XPS)", "surface": "bare Cu(111)", "species": "H2O (water), adsorbed whole. Its O is bonded to 1 Cu of the surface.", "structure_from": "r²SCAN+rVV10 in our DFT code relaxed it, after a search with a learned potential. It's the lowest structure found in which the adsorbate stays whole, and its reactions, which may lead lower, weren't searched for. In that functional it lies at -0.43 eV from the clean slab and the free adsorbate.", "series": ["Core levels after adsorption of the hydrides of C, N, O and F on bare Cu(111), changing the element", "Core levels after adsorption of the hydrides of group 16 on bare Cu(111), changing the element", "Core levels after adsorption of water and the alcohols, ROH, on bare Cu(111), changing the group R", "Core levels after adsorption of OHx on bare Cu(111), changing the number of H", "Core levels after adsorption of oxidants on bare Cu(111), changing the oxidant", "Core levels after adsorption of H2O on the close-packed faces of bare metals, changing the metal", "Core levels after adsorption of H2O on bare Cu, changing the face", "Core levels after adsorption of H2O on the metals, nitrides and oxides that meet in selective deposition, changing the surface"], "slab": "The slab was cut from the bulk crystal, with 4 atomic layers. The lowest 2 are held at the bulk's places. Here its cell has 64 Cu, O and 2 H in all, on 0.88 nm², which makes 1.14 of the added species per nm².", "definition": "A binding energy is the energy that takes one electron out of that atom's core shell, with the other electrons relaxed and the nuclei held, as in the main line of an X-ray photoelectron spectrum (XPS). It counts from the Fermi level. For a shift from a gas, the clean face's work function is added. A shift is this line less the other, so that a positive one is a higher binding energy. Its initial-state part is the change in the depth of the shell's Kohn–Sham level without a hole, and its final-state part is the rest, which is negative where the hole is better screened. Satellites, multiplets and vibrations are left out.", "method": "Plane-wave PAW DFT in VASP 6.6.1, in r²SCAN, RPBE and PBEsol, all on that one structure, with a cutoff of 450 eV, real-space projectors, Gaussian smearing of 0.15 eV, a shifted 4×4 mesh, and the Coulomb kernel cut off across the vacuum. The PAW files are Cu, O and H. Each energy is the difference of two self-consistent total energies, with and without the hole (ΔSCF). The hole is spherical and has no spin, and the rest of the core is frozen. The runs have no spin. The electron goes to the Fermi level. Our own classical correction, for a charge and its mirror image with the calculated dipole, takes out the repulsion of the hole's periodic images. Charges are Bader's, from critic2, and count the hole's own. They're only a rough guide to a shift, since a hole makes its atom's basin swell, and the border between two atoms of one element moves easily. So a species' gain of Bader electrons overstates what the hole draws from the slab, most of all where its atom is bonded to the surface. A bond here is a distance within about 0.4 Å of the sum of two covalent radii.", "scale": "The calculation gives only differences, so each functional is made to match one measured line of each element, which no shift depends on: O 1s at 539.9 eV in H2O gas (as given by Ozaki et al., 2016); Cu 2p3/2 at 932.7 eV from the Fermi level in copper (as given by the X-Ray Data Booklet).", "known_errors": "Our lab check was on faces of metals, clean and with atoms or small molecules. r²SCAN missed 19 measured shifts of the substrate's own top atoms by 0.07 eV on average, or 20% of their mean size (RPBE by 0.06 eV and PBEsol by 0.06 eV), and by 0.1 at most, and had the right sign in 15 of the 15 of 0.2 eV or more. It missed 34 binding energies by 0.20 eV on average, or 0.05% (RPBE by 0.26 eV and PBEsol by 0.27 eV), and by 0.7 at most. In a change of those from one species or surface to another it missed by 0.29 eV, or 23% of the changes' mean size. That met our own marks. On the molecules by which we chose the PAW files, r²SCAN's shifts differed on average from those of all-electron PySCF, whose whole core relaxes, by 0.03 eV for O (2%; 8 molecules; 0.05 eV in the final-state part alone) and 0.09 eV for Cu (16%; 3 molecules; 0.10 eV in the final-state part alone). In tests on Al, Cu or Ru, a line moved by 0.02 eV on average and 0.07 at most with the holes twice as far apart, at the same coverage (6 holes, in PBEsol); by 0.01 eV on average and 0.02 at most with a finer k-mesh (6 holes, in PBEsol); by 0.04 eV on average and 0.14 at most with a cutoff of 600 eV and exact projectors (6 holes, in r²SCAN). At the top of a tall species the holes' distance moved one by 0.11 eV. No thicker slab of a metal was tested. No shift of a surface species from a free molecule was checked against measurements, and such a one also has the error of the face's vacuum level. The lines are for this coverage, and include the field of the species in the other cells. In three PBEsol tests outside metals, a quarter of the coverage moved a line by 0.14 to 0.37 eV, or 14 to 27% of the species' change to the vacuum level. A line also depends on its structure: bonds 0.02 Å shorter moved one molecule's Hf 4f by 0.22 eV.", "substrate": {"about": "Its own lines are of a hole in a supercell of 64 atoms of the bulk crystal, at the slab's calculated lattice. The scales' crystals have lattices of their own, so even a pure metal's line can differ a little from the one that sets its scale.", "binding_energy_eV": {"Cu 2p3/2": {"r²SCAN": 932.8, "RPBE": 932.81, "PBEsol": 932.81}}, "clean_face's_work_function_eV": {"r²SCAN": 4.85, "RPBE": 4.61, "PBEsol": 4.92}, "work_function_with_the_species_in_r²SCAN_eV": 4.31}, "lines": [{"line": "O 1s", "atom": "O1", "which_is": "O in H2O, bonded to 2 H, and to Cu of the surface", "atoms_like_it_with_itself": 1, "bond_lengths_ang": {"H": [0.97, 0.97], "surface Cu": [2.21]}, "height_over_the_clean_face's_outermost_heavy_atom_ang": 2.3, "binding_energy_eV": {"r²SCAN": 533.23, "RPBE": 533.15, "PBEsol": 533.1}, "shifts": [{"from": "free H2O's O bonded to 2 H", "eV": {"r²SCAN": -1.82, "RPBE": -2.14, "PBEsol": -1.88}, "initial-state_part_in_r²SCAN_eV": 1.95, "final-state_part_in_r²SCAN_eV": -3.77}], "in_r²SCAN": {"bader_charge_without_and_with_the_hole_e": [-1.25, null], "species'_gain_of_bader_electrons_with_the_hole": 0.53, "correction_for_the_hole's_images_already_included_eV": -0.02}}, {"line": "Cu 2p3/2", "atom": "Cu2", "which_is": "surface Cu bonded to 9 Cu, and to O of the species", "atoms_like_it_with_itself": 1, "bond_lengths_ang": {"Cu": "2.54 to 2.55", "species O": [2.21]}, "height_over_the_clean_face's_outermost_heavy_atom_ang": 0.1, "binding_energy_eV": {"r²SCAN": 932.42, "RPBE": 932.43, "PBEsol": 932.43}, "shifts": [{"from": "the substrate's own line", "eV": {"r²SCAN": -0.38, "RPBE": -0.38, "PBEsol": -0.38}, "initial-state_part_in_r²SCAN_eV": -0.4, "final-state_part_in_r²SCAN_eV": 0.02}], "in_r²SCAN": {"bader_charge_without_and_with_the_hole_e": [0.14, 0.64], "correction_for_the_hole's_images_already_included_eV": 0.0}}], "agreement_of_the_functionals": {"shifts_whose_sign_they_agree_on": 2, "shifts_whose_sign_they_disagree_on": 0, "their_mean_span": "0.16 eV, or 15% of the shifts' mean size"}, "clean_face's_top_atoms'_binding_energies_in_r²SCAN_eV": ["Cu bonded to 9 Cu, 0.0 Å deep: 932.48", "Cu bonded to 12 Cu, 2.0 Å deep: 932.77"], "structure": {"about": "In Å, with z along the outward normal. The atoms with lines are numbered, and the rest of the species and the slab's nearest atoms follow.", "cell_ang": [[10.07, 0.0, 0.0], [-5.035, 8.721, 0.0], [0.0, 0.0, 19.0]], "atoms": ["O1 0.00 0.00 0.00", "Cu2 0.06 -0.04 -2.21", "H -0.86 -0.37 0.23", "H -0.05 0.94 0.23", "Cu -1.21 2.16 -2.33", "Cu 1.33 -2.23 -2.32", "Cu 2.59 -0.04 -2.32", "Cu 1.32 2.16 -2.33", "Cu -2.48 -0.04 -2.33", "Cu -1.21 -2.23 -2.33", "Cu -1.18 0.68 -4.32", "Cu 0.07 -1.48 -4.31", "Cu 1.31 0.68 -4.31"]}, "run_times": ["the ground state of a slab in VASP, in PBEsol and then RPBE and then r²SCAN (67 atoms): 2,058 s on 16 vCPUs (AMD EPYC).", "a core hole of a slab in VASP, in PBEsol and then RPBE and then r²SCAN, 2 runs (67 atoms): 1,466 to 2,925 s each on 16 vCPUs (AMD EPYC, Intel Xeon)."]}